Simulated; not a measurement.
{"material": "amorphous SiO₂/largely crystalline HfO₂ with an oxide layer of 75% Nb and 25% Sn", "family": "dipole layers between amorphous silica and largely crystalline hafnia", "design": {"dopant": "Nb", "codopant": "Sn", "share": 25}, "added_cations_1e14_per_cm2": {"Nb": 5.44, "Sn": 1.81}, "method": "Learned potentials made this structure. NEP89 quenched the two films, and PET-MAD relaxed them, and then, with every mass set to 25 u, melted the middle of the stack at 5000 K, held it at 3200 K for 4.5 ps, cooled it to 1400 K in 9 ps and then to 100 K, and relaxed it. r²SCAN at 500 eV (PAW, Γ point, dipole correction) then relaxed it for up to 12 steps, towards 0.12 eV/Å. Atoms tagged 0 stayed where the potentials put them, and those tagged 2 moved as one body. The undoped stacks' and crystalline oxides' values were calculated beforehand in the DFT code, with the same PAW files. A threshold shift is the vacuum step of a blank, which is the same stack with a layer of HfO₂, less this stack's.", "check_against_measurements": "This method missed its check: for six elements, differences between mean shifts were 0.32 V off, where 0.25 was allowed and predicting no change gives 0.44. That supports a large change's direction, and not its size. The other quantities are unchecked. No measured shift was compared for Nb. No measured shift was compared for Sn.", "limits": "There is no silicon channel, gate metal or fixed charge, and the layer was put at the interface by hand. The potentials have no explicit long-range electrostatics. PET-MAD's energies favour large dipoles more than r²SCAN's do, so it probably exaggerates differences between layers. The slab's free faces can set its gap. The melt's height is fixed by an assumed volume for each oxide, which the added thickness mostly repeats.", "note": "This is one small glass. Its step scatters from glass to glass by 0.6 to 1.2 V, depending on the layer, so only the mean of many is a prediction. A state's shares are as the DFT code divides it among the atoms, and another division would give other shares.", "zero_of_the_shifts": "The blank only adds HfO₂ to HfO₂, which should shift nothing, yet its vacuum step lies 0.26 ± 0.05 V from that of the stack with no layer, for an unknown cause. So the zero of these shifts is unsure by about that much, and those from the blank were mostly more negative than the measured ones. This layer's mean shift is negative from the blank and positive from the stack with no layer, so the calculation doesn't show which way it moves a threshold.", "threshold_shift_of_all_cells_V": {"mean": -0.261, "standard_error": 0.077, "cells": 123, "mean_from_the_stack_with_no_layer": 0.012}, "left_out_of_the_mean_because": "the gap was under 0.2 eV", "r2SCAN": {"vacuum_step_hafnia_less_silica_eV": -0.711, "slab_gap_eV": 0.022, "highest_filled_state_shares": {"Si": 0.01, "O": 0.9, "Hf": 0.04, "Nb": 0.0, "Sn": 0.05}, "lowest_empty_state_shares": {"Si": 0.02, "O": 0.83, "Hf": 0.03, "Nb": 0.01, "Sn": 0.11}, "threshold_shift_V": -1.594, "largest_force_left_eV_per_angstrom": 0.061, "dopants": {"Nb": {"effective_coordination_number": 5.03, "oxygen_bond_angstrom": 1.936, "share_of_its_oxygens_on_Si": 0.29, "share_of_its_oxygens_on_Hf": 0.5}, "Sn": {"effective_coordination_number": 3.59, "oxygen_bond_angstrom": 2.029, "share_of_its_oxygens_on_Si": 0.75, "share_of_its_oxygens_on_Hf": 0.0}}, "Si_O_Si_bridges": 41, "oxygens_on_one_Si": 14, "O_O_bonds": 0}, "structure_from_the_learned_potentials": {"cell_angstrom": [10.5, 10.5, 30.0], "elements": "Si O Si Si Si O O Si O O Si O O O O O Si O Si O O O O Si O Si Si O O O O Si O O O Si Si Si O O O Si Si Si Si O Si O O O O O O Si O O Si O O O O O O O O O Si O O Si O O Hf Hf O O O O Hf O Hf O O O O O O O Hf O O O O Hf Hf O O O Hf Hf O O Hf Hf O O O Hf O O O O O O O Hf Hf O Hf O O O O O O O O Hf O Hf O Hf Hf O O Hf O Hf O Hf O Hf Hf O O Nb Nb Nb O O O O O O O O Sn O O O O O O Nb Sn O O O O Nb Nb", "tags": "000101000001100001110101011000110100001110110110101011000011010011101011212221211122111211212222122122212211221122212211112211121211211221221111111111111111111111111111111", "positions_angstrom": [[4.517, 4.554, 6.376], [3.075, 4.313, 7.07], [4.161, 9.939, 6.394], [6.779, 7.846, 12.302], [8.043, 7.101, 6.459], [4.229, 0.31, 10.368], [4.951, 3.144, 5.72], [3.866, 0.668, 8.874], [1.1, 3.578, 8.737], [8.564, 9.489, 8.825], [5.426, 1.963, 6.737], [10.168, 9.357, 11.055], [1.592, 0.106, 12.563], [9.339, 2.092, 8.465], [1.422, 2.11, 6.629], [8.844, 5.83, 5.863], [1.598, 0.598, 7.21], [5.814, 8.983, 12.955], [2.392, 1.159, 13.551], [7.653, 8.368, 11.034], [9.036, 8.365, 6.521], [5.077, 3.846, 13.958], [6.899, 2.22, 7.303], [8.556, 6.137, 13.848], [2.257, 0.732, 8.688], [4.945, 5.602, 11.23], [8.631, 9.614, 10.52], [7.51, 6.721, 7.957], [4.508, 1.939, 8.091], [8.569, 0.456, 6.568], [0.463, 5.199, 17.695], [2.101, 6.981, 11.086], [5.689, 4.797, 7.483], [5.94, 1.83, 12.432], [2.621, 10.382, 6.174], [6.006, 6.187, 8.256], [9.541, 4.578, 6.578], [8.461, 1.982, 7.084], [6.015, 6.423, 12.13], [5.536, 5.955, 9.752], [2.53, 7.948, 9.868], [9.264, 9.726, 7.358], [4.792, 2.932, 12.653], [0.059, 3.07, 14.087], [1.624, 3.633, 7.184], [10.222, 9.016, 13.697], [0.644, 9.291, 12.369], [5.227, 0.574, 5.922], [4.884, 4.01, 11.414], [0.638, 4.596, 6.319], [0.669, 4.169, 13.004], [5.017, 7.252, 7.535], [1.584, 7.956, 12.285], [3.296, 9.649, 15.676], [9.304, 4.631, 8.212], [4.519, 5.859, 5.386], [5.155, 7.275, 5.908], [0.322, 10.137, 7.402], [7.736, 7.514, 13.588], [3.351, 0.428, 14.64], [6.736, 7.377, 5.524], [7.721, 4.893, 14.429], [4.384, 8.617, 5.487], [4.37, 9.854, 8.033], [0.944, 5.843, 10.899], [9.832, 3.789, 10.664], [10.445, 4.88, 11.747], [8.979, 3.137, 6.062], [4.861, 5.811, 15.633], [10.008, 3.449, 9.097], [3.348, 2.185, 12.714], [9.257, 5.777, 12.428], [3.749, 2.922, 23.094], [0.117, 3.944, 19.387], [8.992, 1.511, 22.609], [3.751, 1.549, 24.569], [2.002, 4.04, 22.792], [8.113, 0.488, 11.179], [0.25, 2.925, 23.09], [7.25, 2.726, 20.995], [5.301, 1.041, 20.438], [7.555, 0.34, 17.588], [5.498, 1.511, 22.608], [3.747, 6.809, 24.54], [7.838, 10.399, 14.192], [10.486, 5.246, 20.753], [7.161, 0.177, 20.66], [2.004, 9.296, 22.78], [5.62, 6.65, 20.402], [4.555, 8.579, 15.44], [7.25, 4.37, 24.613], [10.047, 3.714, 15.474], [3.746, 4.367, 24.614], [0.253, 8.18, 23.06], [5.498, 5.518, 24.178], [8.998, 4.037, 22.798], [8.886, 7.839, 18.83], [3.755, 9.606, 24.598], [9.002, 0.255, 24.186], [0.135, 8.883, 19.082], [5.497, 4.037, 22.802], [0.252, 4.37, 24.607], [7.252, 8.176, 23.065], [4.013, 3.317, 18.632], [0.249, 6.809, 24.532], [5.495, 6.764, 22.586], [3.677, 10.482, 20.96], [8.999, 6.58, 20.46], [5.507, 9.294, 22.783], [2.002, 6.769, 22.582], [6.98, 8.415, 16.181], [6.009, 2.274, 18.79], [7.247, 1.552, 24.57], [0.254, 9.607, 24.598], [0.252, 1.551, 24.56], [8.837, 1.386, 20.557], [3.754, 8.177, 23.062], [7.247, 6.81, 24.541], [7.212, 3.96, 19.353], [3.133, 4.766, 17.533], [5.263, 4.83, 19.367], [1.568, 10.249, 19.571], [8.994, 6.766, 22.583], [7.256, 9.606, 24.604], [7.311, 5.428, 20.774], [3.929, 2.714, 20.935], [10.455, 8.068, 20.907], [2.001, 5.518, 24.171], [7.556, 3.538, 17.1], [7.247, 2.923, 23.095], [8.998, 2.732, 19.101], [7.375, 9.292, 19.142], [8.999, 5.517, 24.173], [8.785, 5.172, 18.717], [7.227, 7.994, 20.907], [5.505, 0.255, 24.187], [2.005, 1.513, 22.607], [9.015, 4.995, 16.64], [9.002, 9.294, 22.781], [2.005, 0.255, 24.184], [4.008, 7.818, 20.652], [2.231, 1.477, 20.439], [3.427, 9.249, 19.175], [6.265, 7.432, 18.614], [5.612, 0.394, 15.769], [5.546, 7.17, 16.782], [2.12, 6.259, 17.466], [6.358, 9.485, 14.805], [3.679, 1.34, 18.89], [3.473, 6.197, 11.52], [5.392, 9.853, 19.075], [9.519, 6.521, 15.141], [0.258, 2.319, 20.922], [1.746, 7.65, 18.754], [3.918, 7.346, 17.741], [3.076, 9.852, 17.222], [7.749, 1.433, 12.964], [7.053, 2.37, 15.066], [9.294, 10.335, 19.43], [10.401, 8.866, 16.864], [9.395, 2.374, 13.205], [5.028, 3.156, 16.695], [1.98, 8.973, 14.997], [6.084, 4.296, 15.513], [4.433, 8.746, 10.263], [1.262, 2.013, 14.344], [1.584, 6.652, 15.756], [7.026, 5.82, 16.657], [1.976, 3.183, 19.202], [6.604, 1.694, 16.834], [0.357, 8.15, 15.298]]}, "structure_after_r2SCAN": {"cell_angstrom": [10.5, 10.5, 30.0], "elements": "Si O Si Si Si O O Si O O Si O O O O O Si O Si O O O O Si O Si Si O O O O Si O O O Si Si Si O O O Si Si Si Si O Si O O O O O O Si O O Si O O O O O O O O O Si O O Si O O Hf Hf O O O O Hf O Hf O O O O O O O Hf O O O O Hf Hf O O O Hf Hf O O Hf Hf O O O Hf O O O O O O O Hf Hf O Hf O O O O O O O O Hf O Hf O Hf Hf O O Hf O Hf O Hf O Hf Hf O O Nb Nb Nb O O O O O O O O Sn O O O O O O Nb Sn O O O O Nb Nb", "tags": "000101000001100001110101011000110100001110110110101011000011010011101011212221211122111211212222122122212211221122212211112211121211211221221111111111111111111111111111111", "positions_angstrom": [[4.517, 4.554, 6.376], [3.075, 4.313, 7.07], [4.161, 9.939, 6.394], [7.038, 7.556, 12.154], [8.043, 7.101, 6.459], [4.267, 0.255, 10.359], [4.951, 3.144, 5.72], [3.866, 0.668, 8.874], [1.1, 3.578, 8.737], [8.564, 9.489, 8.825], [5.426, 1.963, 6.737], [10.356, 9.214, 10.93], [1.833, -0.092, 12.382], [9.339, 2.092, 8.465], [1.422, 2.11, 6.629], [8.844, 5.83, 5.863], [1.598, 0.598, 7.21], [6.0, 8.67, 12.713], [2.67, 0.94, 13.356], [7.922, 8.106, 10.927], [9.036, 8.365, 6.521], [5.335, 3.639, 13.706], [6.899, 2.22, 7.303], [8.807, 5.942, 13.748], [2.257, 0.732, 8.688], [5.106, 5.455, 11.212], [8.789, 9.458, 10.477], [7.51, 6.721, 7.957], [4.508, 1.939, 8.091], [8.569, 0.456, 6.568], [0.784, 4.833, 17.412], [2.371, 6.816, 11.141], [5.689, 4.797, 7.483], [6.215, 1.75, 12.078], [2.621, 10.382, 6.174], [6.006, 6.187, 8.256], [9.541, 4.578, 6.578], [8.461, 1.982, 7.084], [6.374, 6.085, 12.0], [5.474, 6.02, 9.732], [2.849, 7.801, 9.937], [9.264, 9.726, 7.358], [5.006, 2.747, 12.396], [0.326, 2.76, 13.913], [1.624, 3.633, 7.184], [10.414, 8.89, 13.603], [0.807, 9.15, 12.254], [5.227, 0.574, 5.922], [4.955, 3.866, 11.188], [0.638, 4.596, 6.319], [0.879, 3.943, 12.899], [5.017, 7.252, 7.535], [1.692, 7.772, 12.251], [3.642, 9.383, 15.384], [9.304, 4.631, 8.212], [4.519, 5.859, 5.386], [5.155, 7.275, 5.908], [0.322, 10.137, 7.402], [7.913, 7.3, 13.527], [3.689, 0.175, 14.373], [6.736, 7.377, 5.524], [8.025, 4.622, 14.211], [4.384, 8.617, 5.487], [4.37, 9.854, 8.033], [1.293, 5.629, 10.853], [9.887, 3.762, 10.665], [10.7, 4.755, 11.688], [8.979, 3.137, 6.062], [5.131, 5.489, 15.399], [10.008, 3.449, 9.097], [3.58, 1.982, 12.502], [9.61, 5.77, 12.358], [4.09, 2.409, 22.787], [0.446, 3.473, 19.043], [9.333, 0.998, 22.302], [4.092, 1.037, 24.261], [2.343, 3.527, 22.485], [8.248, 0.275, 11.172], [0.591, 2.412, 22.782], [7.543, 2.192, 20.68], [5.723, 0.568, 20.169], [7.88, -0.022, 17.34], [5.838, 0.998, 22.301], [4.088, 6.297, 24.232], [8.035, 10.131, 13.972], [10.843, 4.741, 20.432], [7.527, -0.336, 20.378], [2.345, 8.784, 22.473], [5.958, 6.159, 20.135], [4.848, 8.27, 15.143], [7.59, 3.858, 24.305], [10.3, 3.364, 15.309], [4.087, 3.855, 24.307], [0.594, 7.667, 22.753], [5.838, 5.005, 23.871], [9.339, 3.524, 22.49], [9.242, 7.34, 18.527], [4.096, 9.093, 24.291], [9.343, -0.258, 23.879], [0.474, 8.417, 18.828], [5.838, 3.525, 22.495], [0.592, 3.857, 24.3], [7.593, 7.664, 22.757], [4.308, 2.895, 18.35], [0.59, 6.297, 24.225], [5.836, 6.252, 22.279], [4.039, 10.048, 20.646], [9.347, 6.079, 20.172], [5.848, 8.782, 22.476], [2.343, 6.257, 22.275], [7.269, 8.085, 16.042], [6.279, 1.814, 18.499], [7.588, 1.039, 24.262], [0.595, 9.095, 24.291], [0.592, 1.038, 24.252], [9.185, 0.904, 20.251], [4.094, 7.664, 22.755], [7.588, 6.297, 24.234], [7.532, 3.483, 19.08], [3.46, 4.413, 17.338], [5.578, 4.358, 19.092], [1.906, 9.779, 19.314], [9.334, 6.253, 22.276], [7.597, 9.094, 24.296], [7.638, 4.928, 20.49], [4.27, 2.22, 20.554], [10.794, 7.568, 20.622], [2.342, 5.005, 23.864], [7.847, 3.131, 16.822], [7.588, 2.411, 22.788], [9.31, 2.261, 18.806], [7.723, 8.791, 18.849], [9.34, 5.005, 23.866], [9.111, 4.695, 18.461], [7.575, 7.497, 20.604], [5.845, -0.257, 23.88], [2.346, 1.001, 22.3], [9.303, 4.667, 16.412], [9.343, 8.782, 22.474], [2.346, -0.257, 23.877], [4.35, 7.369, 20.384], [2.517, 1.004, 20.152], [3.786, 8.798, 18.913], [6.576, 6.968, 18.37], [5.912, 0.037, 15.568], [5.84, 6.809, 16.546], [2.419, 5.88, 17.15], [6.664, 9.107, 14.596], [3.966, 0.793, 18.586], [3.744, 6.153, 11.724], [5.747, 9.404, 18.79], [9.768, 6.283, 15.038], [0.59, 1.845, 20.61], [2.078, 7.202, 18.488], [4.21, 7.032, 17.473], [3.438, 9.552, 16.96], [7.923, 1.293, 12.889], [7.273, 2.086, 14.742], [9.625, 9.853, 19.133], [10.751, 8.55, 16.65], [9.714, 1.992, 13.038], [5.305, 2.776, 16.428], [2.284, 8.741, 14.785], [6.354, 3.947, 15.286], [4.634, 8.759, 10.212], [1.58, 1.772, 14.211], [1.895, 6.351, 15.446], [7.276, 5.412, 16.465], [2.287, 2.663, 18.85], [6.93, 1.31, 16.594], [0.673, 7.885, 15.067]]}, "run_times": ["melt and quench of 2 cells with the learned potential PET-MAD, 64 runs (171 atoms): 3,361 to 6,929 s each on 4 vCPUs (AMD EPYC, Intel Xeon).", "r²SCAN relaxation, 128 runs (171 atoms): 155 to 892 s each on 16 vCPUs (AMD EPYC, Intel Xeon).", "HSE06 single point, 4 runs (171 atoms): 633 to 824 s each on 16 vCPUs (AMD EPYC, Intel Xeon)."]}